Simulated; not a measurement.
{"formula": "Ta3Ru4Sn", "space_group": "Pmmm", "property": "electric field gradients and quadrupole couplings", "method": {"name": "r²SCAN", "program": "dft", "known_error": "In our tests on 74 crystals, 83 quadrupole couplings of various elements lay typically 10% from the measured ones, and within 25% four times in five, though small ones can be far off."}, "notes": ["The gradients are for atoms at rest. Vzz is the tensor's principal value of largest size. A coupling is the size of eQVzz/h, for the isotope's tabulated quadrupole moment Q (Stone, IAEA, INDC(NDS)-0833, 2021). A site's number counts its element's sites in the structure's order.", "Spin–orbit coupling is left out, which can move the gradients at and beside Ta and Sn. In our tests it moved some heavy elements' by next to nothing, and Bi's in Bi₂Se₃ by over half."], "caution": "Some of these results are doubtful; see the notes after them.", "values": {"sites": {"Ta1": {"Vzz_1e21_V_per_m2": -8.29, "asymmetry": 0.57, "isotope": "181Ta", "quadrupole_coupling_size_MHz": 635, "highest_NQR_line_MHz": 132}, "Ta2": {"Vzz_1e21_V_per_m2": -4.64, "asymmetry": 0.2, "isotope": "181Ta", "quadrupole_coupling_size_MHz": 356, "highest_NQR_line_MHz": 75.9}, "Ru1": {"Vzz_1e21_V_per_m2": 2.44, "asymmetry": 0.45, "Vzz_axis": "along a", "isotope": "101Ru", "quadrupole_coupling_size_MHz": 27.2, "highest_NQR_line_MHz": 7.87}, "Ru2": {"Vzz_1e21_V_per_m2": 3.31, "asymmetry": 0.67, "Vzz_axis": "along a", "isotope": "101Ru", "quadrupole_coupling_size_MHz": 36.8, "highest_NQR_line_MHz": 10.3}, "Ru3": {"Vzz_1e21_V_per_m2": 3.11, "asymmetry": 0.51, "Vzz_axis": "along a", "isotope": "101Ru", "quadrupole_coupling_size_MHz": 34.6, "highest_NQR_line_MHz": 9.94}, "Sn": {"Vzz_1e21_V_per_m2": 5.99, "asymmetry": 0.65}}}, "structure": {"cell": {"a": 3.383, "b": 4.328, "c": 8.672}, "sites": [["Ta", "1a", 0, 0, 0], ["Ta", "2r", 0, 0.5, 0.2457], ["Ru", "1f", 0.5, 0.5, 0], ["Ru", "1h", 0.5, 0.5, 0.5], ["Ru", "2s", 0.5, 0, 0.2458], ["Sn", "1c", 0, 0, 0.5]], "relaxed_in": "r²SCAN", "starting_structure": "a calculated one from the Alexandria database"}, "ground_state": {"method": "r²SCAN", "program": "dft", "energy_above_hull_meV_per_atom": 86, "magnetic_order": "none"}, "notes_on_the_results": {"notes": ["By Löwdin's projections, Ru1's d orbitals hold 7.32 electrons, and dxy + dx²−y² − (dxz + dyz)/2 − dz² is −0.07, with z along the axis of Vzz; Ru2's d orbitals hold 7.53 electrons, and dxy + dx²−y² − (dxz + dyz)/2 − dz² is −0.08, with z along the axis of Vzz; Ru3's d orbitals hold 7.42 electrons, and dxy + dx²−y² − (dxz + dyz)/2 − dz² is −0.07, with z along the axis of Vzz. These counts move charge from anions to cations, so they compare only between sites with like neighbours, and to about 0.03 electron. A positive imbalance makes Vzz more positive, but uneven p orbitals, which aren't counted, often outweigh it.", "At Ta1, Ta2 and Sn, a coarser mesh of k-points may change the gradient by up to a quarter, or by 0.04 × 10²¹ V/m² where it is small."]}, "run_times": {"this_property": ["r²SCAN single point with electric field gradients, 2 runs (8 atoms): 19 s (3,094 k-points) and 19 s (1,540 k-points) on 16 vCPUs (Intel Xeon).", "r²SCAN single point (8 atoms, 640 k-points): 48 s on 4 vCPUs (Intel Xeon).", "Together these used 13 vCPU-minutes."]}}